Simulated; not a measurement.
{"formula": "HfP2O6F2", "space_group": "P-3m1", "property": "refractive index and optical absorption", "method": {"name": "r²SCAN+rVV10 by independent particles, moved to HSE06's gap, without excitons, local fields, phonons or spin–orbit coupling", "program": "dft", "known_error": "In our tests on 54 crystals with direct gaps over 1.2 eV, it missed the refractive index measured below the gap by 3% on average, while Abbe numbers were about a quarter too high, and absorption near the edge was often only half the measured."}, "notes": ["Local fields would lower the index and the absorption most for light polarised perpendicular to its layers. In our tests on four layered semiconductors, that index less the one within the layers was 0.2 to 0.6 too high, so a large birefringence may be half the real one, and a small one many times too small or of the wrong sign.", "The onsets share the error of HSE06's gap. In our tests on 19 crystals other than halides to which it gave over 6 eV, HSE06 missed the measured gap, mostly an edge of absorption, by 0.65 eV on average, and was usually too narrow.", "The remaining notes are on the crystal's structure and ground state.", "The gap in r²SCAN+rVV10 is typically 20 to 30% too narrow, by our tests."], "structure": {"cell": {"a": 5.431, "c": 5.721}, "sites": [["Hf", "1a", 0, 0, 0], ["P", "2d", "1/3", "2/3", 0.275], ["O", "6i", 0.1788, 0.8212, 0.2051], ["F", "2d", "1/3", "2/3", 0.5457]], "relaxed_in": "r²SCAN+rVV10", "starting_structure": "a calculated one, made by putting other elements into a structure from the Materials Project or the Crystallography Open Database and relaxing it with the learned potential PET-OMat"}, "values": {"refractive_index_at_long_wavelengths": 1.61, "electronic_permittivity": 2.58, "refractive_index_at_589_nm": 1.62, "refractive_index_at_589_nm_by_polarisation": {"across c": 1.64, "along c": 1.58}, "birefringence_at_long_wavelengths": 0.059, "birefringence_at_589_nm": 0.063, "abbe_number": 64, "onset_of_direct_absorption_at_1_per_μm_eV": 7.41, "onset_above_band_gap_eV": 0.69, "onset_of_direct_absorption_at_10_per_μm_eV": 7.69, "direct_absorption_at_589_nm_per_μm": 0, "efficiency_of_an_ideal_solar_cell_0.5_μm_thick_by_direct_absorption_percent": 0.0}, "ground_state": {"method": "r²SCAN+rVV10", "program": "dft", "energy_above_hull_meV_per_atom": 0, "magnetic_order": "none"}, "notes_on_the_results": {"notes": ["Every transition is moved up by 1.24 eV, which makes the least direct gap 6.71 eV, as in HSE06. That is also its band gap.", "The transition across r²SCAN+rVV10's least direct gap, at Γ, is forbidden or nearly so: its Kane energy 2|p|²/m is under 0.01 eV. The first transition at that point whose mean Kane energy is 1 eV or more lies 1.04 eV higher.", "Direct absorption that is under 1 per μm, but can still matter in a thick piece, begins at the least direct gap of 6.71 eV.", "Some polarisation reaches 1 per μm at 7.39 eV, and at 7.50 eV all of them do, a spread of 0.11 eV. By axis, it is first reached at 7.39 eV across c and 7.50 eV along c.", "Up to 14 eV, the mean ε₂, smoothed, has peaks of 3.6 at 8.3 eV and 2.7 at 13.4 eV."]}, "run_times": {"this_property": ["HSE06 single point (11 atoms, 48 k-points): 7 s on 16 vCPUs (AMD EPYC).", "r²SCAN+rVV10 single point with independent-particle optics, 2 runs (11 atoms, 5×5×5 k-mesh): 13 s (1 k-point for the optics, 26 empty bands) and 4.0 min (38 empty bands) on 4 vCPUs (AMD EPYC).", "Together these used 19 vCPU-minutes."]}}